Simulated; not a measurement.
{"formula": "Y2CrZnAs2O2", "space_group": "P-4m2", "property": "plasma frequency and Fermi velocity", "method": {"name": "r²SCAN", "program": "The DFT code and BoltzTraP2 26.3.1", "known_error": "In our tests on 28 metals, its plasma frequencies missed the measured ones by 13% in the median and were mostly too high, most of all in the magnets Fe and FeSn, at 1.7 and 2.6 times the measured."}, "notes": ["BoltzTraP2 interpolated the bands from 360 irreducible k-points. The sums over the Fermi surface are at 300 K, without spin–orbit coupling. The plasma frequency is Drude's, unscreened. All electrons are taken to have one mean free path λ, which isn't calculated. Correlations that make electrons heavier are left out.", "These are the figures of the magnetic order that is given, and can change much with that order.", "The remaining notes are on the crystal's structure and ground state.", "r²SCAN can give a metal moments that are too large, or that the real one lacks, and can choose the wrong order."], "caution": "The crystal's structure or ground state is in some doubt; see the notes after the results.", "values": {"plasma_frequency_eV": 1.6, "rms_fermi_velocity_1e5_m_per_s": 3.1, "resistivity_times_mean_free_path_1e-16_ohm_m2": 63.5, "lowest_plasma_frequency_eV": 0.36, "highest_plasma_frequency_eV": 1.94, "resistivity_times_mean_free_path_along_best_axis_1e-16_ohm_m2": 43.1, "resistivity_times_mean_free_path_along_worst_axis_1e-16_ohm_m2": null, "spin_polarisation_of_current_percent": 100}, "structure": {"cell": {"a": 3.936, "c": 8.897}, "sites": [["Y", "2g", 0, 0.5, 0.3785], ["Cr", "1a", 0, 0, 0], ["Zn", "1b", 0.5, 0.5, 0], ["As", "2g", 0, 0.5, 0.8193], ["O", "1c", 0.5, 0.5, 0.5], ["O", "1d", 0, 0, 0.5]], "relaxed_in": "r²SCAN", "starting_structure": "a calculated one from the Open Quantum Materials Database"}, "ground_state": {"method": "r²SCAN", "program": "dft", "energy_above_hull_meV_per_atom": 43, "magnetic_order": "ferromagnetic", "kind_of_order_is_decided_in_this_method": false}, "notes_on_the_results": {"notes": ["The plasma frequency is 1.94 eV in the ab plane and 0.36 along c, with a root mean square of 1.60.", "The resistivity times λ is 43.1 × 10⁻¹⁶ Ω m² in the ab plane and 1200 along c, with a harmonic mean of 63.5. A product of over 999 isn't given as a value, since it is only rough, and the k-mesh's noise can make it far too low.", "The mean plasma frequency is 1.60 eV for the majority spin and 0.00 eV for the minority spin, which add in squares. In these sums the two spins have 0.18 and 0.00 states per eV and atom. With one relaxation time, the current's spin polarisation is 100%, in favour of the majority spin.", "The remaining notes are on the crystal's structure and ground state.", "The magnetic order is undecided, since the lowest states are too close to rank with confidence."]}, "run_times": {"this_property": ["r²SCAN single point with band energies, 5 runs (8 atoms, 1,024 k-points, spin-polarised): from 22 s (bands at 72 k-points) to 43 s (bands at 320 k-points) on 16 vCPUs, summing to 2.6 min.", "BoltzTraP2, band interpolation and Boltzmann transport, 3 runs (8 atoms, 6 bands): from 3 s (72 irreducible k-points) to 4 s (360 irreducible k-points) on 4 vCPUs (AMD EPYC), summing to 10 s.", "Together these used 42 vCPU-minutes."]}}